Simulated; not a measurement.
{"material": "amorphous SiO₂/largely crystalline HfO₂ with an oxide layer of 50% Dy and 50% Nb", "family": "dipole layers between amorphous silica and largely crystalline hafnia", "design": {"dopant": "Dy", "codopant": "Nb", "share": 50}, "added_cations_1e14_per_cm2": {"Dy": 3.63, "Nb": 3.63}, "method": "Learned potentials made this structure. NEP89 quenched the two films, and PET-MAD relaxed them, and then, with every mass set to 25 u, melted the middle of the stack at 5000 K, held it at 3200 K for 4.5 ps, cooled it to 1400 K in 9 ps and then to 100 K, and relaxed it. r²SCAN in our DFT code at 500 eV (PAW, Γ point, dipole correction) then relaxed it for up to 12 steps, towards 0.12 eV/Å. Atoms tagged 0 stayed where the potentials put them, and those tagged 2 moved as one body. The undoped stacks' and crystalline oxides' values were calculated beforehand in our DFT code, with the same PAW files. A threshold shift is the vacuum step of a blank, which is the same stack with a layer of HfO₂, less this stack's. The learned potential is poor for open 4f shells, so it melted Y in place of Dy, and only the DFT relaxation tells the two apart. There Dy is trivalent, with its 4f electrons held in the core, so their levels are left out of the gap.", "check_against_measurements": "This method missed its check: for six elements, differences between mean shifts were 0.32 V off, where 0.25 was allowed and predicting no change gives 0.44. That supports a large change's direction, and not its size. The other quantities are unchecked. Measured with Dy alone, in other stacks: about −0.25 V from a 1 nm cap, of which an unknown share reached the interface (Van Elshocht et al., Journal of Vacuum Science and Technology B 27, 209, 2009). No measured shift was compared for Nb.", "limits": "There is no silicon channel, gate metal or fixed charge, and the layer was put at the interface by hand. The potentials have no explicit long-range electrostatics. PET-MAD's energies favour large dipoles more than r²SCAN's do, so it probably exaggerates differences between layers. The slab's free faces can set its gap. The melt's height is fixed by an assumed volume for each oxide, which the added thickness mostly repeats.", "note": "This is one small glass. Its step scatters from glass to glass by 0.6 to 1.2 V, depending on the layer, so only the mean of many is a prediction. A state's shares are as our DFT code divides it among the atoms, and another division would give other shares.", "caution": "Some of these results are doubtful; see the notes after them.", "zero_of_the_shifts": "The blank only adds HfO₂ to HfO₂, which should shift nothing, yet its vacuum step lies 0.26 ± 0.05 V from that of the stack with no layer, for an unknown cause. So the zero of these shifts is unsure by about that much, and those from the blank were mostly more negative than the measured ones.", "threshold_shift_of_all_cells_V": {"mean": -0.308, "standard_error": 0.074, "cells": 126, "mean_from_the_stack_with_no_layer": -0.041}, "r2SCAN": {"vacuum_step_hafnia_less_silica_eV": -0.838, "slab_gap_eV": 3.094, "highest_filled_state_shares": {"O": 0.95, "Si": 0.0, "Hf": 0.04, "Dy": 0.0, "Nb": 0.0}, "lowest_empty_state_shares": {"O": 0.33, "Si": 0.0, "Hf": 0.01, "Dy": 0.01, "Nb": 0.64}, "threshold_shift_V": -0.452, "largest_force_left_eV_per_angstrom": 0.111, "dopants": {"Dy": {"effective_coordination_number": 4.77, "oxygen_bond_angstrom": 2.25, "share_of_its_oxygens_on_Si": 0.58, "share_of_its_oxygens_on_Hf": 0.21}, "Nb": {"effective_coordination_number": 4.08, "oxygen_bond_angstrom": 1.902, "share_of_its_oxygens_on_Si": 0.2, "share_of_its_oxygens_on_Hf": 0.4}}, "Si_O_Si_bridges": 42, "oxygens_on_one_Si": 12, "O_O_bonds": 0}, "structure_from_the_learned_potentials": {"cell_angstrom": [10.5, 10.5, 30.0], "elements": "O Si O Si O O O Si Si Si Si O O O O O O O Si O O O O O O O O Si Si O O O Si Si Si Si O O O O O Si O Si Si O O Si O O O Si Si Si O O Si O O O O O O O O O O Si Si O O Si O O O Hf Hf O O O O Hf Hf O O Hf O O O Hf Hf O Hf O O O O O O Hf Hf Hf O Hf Hf O O O O O O O O O Hf Hf Hf O O O O Hf Hf O O O Hf O O Hf O Hf Hf O Hf O O O O Hf O O O O O O Dy O O O Dy O O Nb O Dy O O O O O O Dy Nb O Nb O Nb", "tags": "000111001000100001110011001000101100001100001110000111111100111110111110122111221122221221111121112222111211111111122221222222111121212122122222111111111111111111111111", "positions_angstrom": [[5.39, 8.342, 6.044], [2.246, 3.444, 6.128], [2.34, 6.485, 8.112], [2.533, 9.36, 11.552], [8.972, 5.291, 10.821], [5.076, 6.703, 12.655], [1.194, 2.421, 5.41], [0.856, 8.887, 6.626], [7.729, 4.372, 10.33], [4.861, 2.137, 6.742], [2.404, 6.354, 6.482], [0.125, 1.775, 7.735], [9.798, 9.506, 10.473], [1.341, 10.381, 6.188], [5.27, 7.155, 8.359], [6.27, 3.005, 6.754], [5.158, 4.375, 8.602], [3.627, 3.05, 10.628], [2.523, 1.889, 11.065], [3.071, 3.465, 16.979], [3.773, 2.955, 5.835], [7.704, 4.504, 8.638], [9.067, 8.723, 12.808], [3.037, 4.491, 13.352], [3.962, 6.274, 6.114], [1.108, 8.76, 8.224], [2.397, 8.267, 10.343], [6.443, 4.4, 7.607], [5.823, 9.786, 6.657], [7.312, 9.922, 6.068], [7.54, 8.328, 9.542], [1.628, 7.661, 5.888], [3.296, 1.861, 16.867], [7.078, 1.689, 11.13], [0.986, 2.712, 8.715], [5.941, 8.342, 9.215], [6.418, 5.698, 6.615], [5.719, 9.681, 8.286], [3.095, 0.382, 11.232], [1.123, 9.436, 12.329], [4.353, 1.982, 8.293], [0.433, 1.247, 6.232], [5.031, 0.62, 6.184], [8.786, 10.09, 6.621], [10.062, 9.791, 12.059], [5.126, 8.442, 10.576], [0.404, 3.864, 14.082], [1.553, 7.498, 9.125], [9.752, 8.802, 6.358], [9.444, 0.815, 5.769], [1.853, 4.984, 5.792], [1.608, 3.966, 12.95], [0.029, 5.141, 10.423], [5.067, 8.166, 12.152], [9.714, 0.761, 12.561], [1.803, 2.411, 12.404], [7.703, 8.81, 13.623], [5.964, 2.202, 10.122], [0.121, 3.906, 9.362], [8.699, 10.322, 8.236], [6.396, 4.658, 11.156], [8.261, 2.846, 10.95], [3.718, 8.972, 12.652], [0.431, 6.58, 9.811], [1.488, 1.734, 9.863], [2.088, 3.343, 7.726], [0.933, 4.813, 11.717], [8.404, 9.718, 9.689], [4.761, 3.016, 9.444], [7.531, 0.234, 10.617], [7.572, 10.128, 14.597], [5.295, 6.881, 6.757], [1.251, 7.647, 17.338], [7.831, 0.527, 24.586], [7.503, 9.277, 22.773], [4.866, 5.668, 20.384], [7.461, 0.5, 19.3], [0.929, 7.666, 20.756], [10.272, 0.532, 24.535], [4.975, 9.283, 22.576], [8.605, 9.244, 18.942], [2.278, 4.105, 18.689], [1.141, 4.027, 23.061], [2.58, 4.026, 24.588], [5.022, 7.531, 24.535], [8.977, 5.777, 24.161], [9.416, 9.137, 16.302], [7.831, 4.027, 24.59], [2.254, 2.277, 22.774], [10.182, 2.329, 20.455], [7.448, 7.556, 19.34], [9.38, 2.282, 15.555], [7.476, 3.913, 18.917], [6.138, 0.487, 20.891], [2.581, 0.526, 24.587], [8.868, 0.574, 20.764], [5.735, 5.262, 15.132], [0.911, 0.523, 20.952], [7.503, 2.278, 22.774], [3.726, 5.776, 24.162], [3.727, 9.275, 24.161], [6.391, 4.028, 23.063], [8.195, 4.556, 14.32], [10.145, 5.829, 20.476], [9.995, 9.355, 20.481], [2.253, 9.277, 22.773], [3.627, 0.537, 20.726], [6.128, 7.495, 20.906], [3.21, 9.194, 18.964], [0.775, 4.058, 21.021], [8.076, 4.471, 16.957], [6.349, 2.27, 18.975], [8.977, 2.023, 18.701], [3.864, 1.542, 18.422], [4.837, 2.2, 20.396], [1.14, 0.527, 23.062], [8.977, 2.277, 24.163], [10.272, 4.032, 24.532], [10.226, 2.284, 22.577], [8.909, 4.165, 20.228], [7.832, 7.527, 24.587], [1.141, 7.527, 23.06], [8.976, 9.277, 24.162], [2.581, 7.525, 24.586], [10.225, 9.286, 22.576], [10.225, 5.786, 22.576], [4.702, 9.233, 20.448], [6.47, 5.687, 19.025], [8.852, 7.514, 20.832], [2.334, 7.366, 19.19], [2.253, 5.776, 22.773], [2.202, 0.478, 19.209], [6.391, 7.527, 23.062], [3.646, 3.842, 20.219], [6.39, 0.526, 23.061], [6.122, 3.968, 20.896], [7.504, 5.776, 22.775], [10.272, 7.532, 24.532], [1.113, 5.684, 19.105], [3.726, 2.276, 24.163], [4.976, 2.283, 22.579], [5.021, 4.031, 24.534], [5.022, 0.528, 24.534], [4.975, 5.786, 22.578], [7.5, 7.519, 14.563], [6.131, 9.22, 18.938], [8.901, 2.488, 13.356], [0.533, 4.0, 17.172], [1.883, 0.978, 16.976], [6.692, 1.734, 12.726], [5.119, 4.706, 12.991], [3.688, 7.417, 20.721], [7.428, 7.404, 17.093], [7.384, 5.76, 15.528], [9.743, 6.155, 15.771], [5.288, 0.254, 14.249], [0.499, 9.918, 18.748], [1.246, 2.35, 19.164], [7.531, 0.38, 17.183], [5.471, 9.308, 15.83], [6.301, 9.056, 12.783], [4.199, 1.442, 15.585], [10.093, 0.725, 17.121], [7.187, 9.238, 16.427], [3.602, 5.861, 18.719], [9.981, 7.491, 17.085], [9.279, 6.562, 18.606], [9.916, 4.102, 15.833]]}, "structure_after_r2SCAN": {"cell_angstrom": [10.5, 10.5, 30.0], "elements": "O Si O Si O O O Si Si Si Si O O O O O O O Si O O O O O O O O Si Si O O O Si Si Si Si O O O O O Si O Si Si O O Si O O O Si Si Si O O Si O O O O O O O O O O Si Si O O Si O O O Hf Hf O O O O Hf Hf O O Hf O O O Hf Hf O Hf O O O O O O Hf Hf Hf O Hf Hf O O O O O O O O O Hf Hf Hf O O O O Hf Hf O O O Hf O O Hf O Hf Hf O Hf O O O O Hf O O O O O O Dy O O O Dy O O Nb O Dy O O O O O O Dy Nb O Nb O Nb", "tags": "000111001000100001110011001000101100001100001110000111111100111110111110122111221122221221111121112222111211111111122221222222111121212122122222111111111111111111111111", "positions_angstrom": [[5.39, 8.342, 6.044], [2.246, 3.444, 6.128], [2.34, 6.485, 8.112], [2.632, 9.295, 11.528], [9.008, 5.257, 10.847], [5.154, 6.595, 12.597], [1.194, 2.421, 5.41], [0.856, 8.887, 6.626], [7.788, 4.323, 10.32], [4.861, 2.137, 6.742], [2.404, 6.354, 6.482], [0.125, 1.775, 7.735], [9.877, 9.442, 10.382], [1.341, 10.381, 6.188], [5.27, 7.155, 8.359], [6.27, 3.005, 6.754], [5.158, 4.375, 8.602], [3.741, 2.975, 10.654], [2.606, 1.834, 11.034], [3.317, 3.346, 16.817], [3.773, 2.955, 5.835], [7.704, 4.504, 8.638], [9.191, 8.572, 12.661], [3.145, 4.47, 13.292], [3.962, 6.274, 6.114], [1.108, 8.76, 8.224], [2.461, 8.222, 10.306], [6.443, 4.4, 7.607], [5.823, 9.786, 6.657], [7.312, 9.922, 6.068], [7.549, 8.299, 9.513], [1.628, 7.661, 5.888], [3.628, 1.771, 16.651], [7.171, 1.653, 11.07], [0.986, 2.712, 8.715], [5.941, 8.342, 9.215], [6.418, 5.698, 6.615], [5.719, 9.681, 8.286], [3.156, 0.318, 11.182], [1.215, 9.346, 12.287], [4.353, 1.982, 8.293], [0.433, 1.247, 6.232], [5.031, 0.62, 6.184], [8.786, 10.09, 6.621], [10.166, 9.691, 11.969], [5.144, 8.421, 10.575], [0.517, 3.817, 13.972], [1.553, 7.498, 9.125], [9.752, 8.802, 6.358], [9.444, 0.815, 5.769], [1.853, 4.984, 5.792], [1.722, 3.941, 12.874], [0.063, 5.141, 10.421], [5.134, 8.071, 12.139], [9.824, 0.654, 12.472], [1.891, 2.372, 12.367], [7.857, 8.675, 13.512], [6.065, 2.129, 10.029], [0.121, 3.906, 9.362], [8.699, 10.322, 8.236], [6.446, 4.535, 11.151], [8.359, 2.792, 10.862], [3.8, 8.894, 12.635], [0.425, 6.59, 9.809], [1.552, 1.746, 9.841], [2.088, 3.343, 7.726], [1.05, 4.795, 11.644], [8.447, 9.665, 9.67], [4.836, 2.987, 9.445], [7.599, 0.169, 10.624], [7.798, 10.0, 14.466], [5.295, 6.881, 6.757], [1.673, 7.445, 17.036], [8.324, 0.304, 24.315], [7.996, 9.054, 22.502], [5.299, 5.469, 20.139], [7.93, 0.304, 19.078], [1.406, 7.464, 20.478], [10.765, 0.309, 24.264], [5.467, 9.06, 22.306], [9.042, 9.036, 18.729], [2.644, 3.89, 18.604], [1.634, 3.804, 22.791], [3.073, 3.802, 24.317], [5.514, 7.308, 24.264], [9.47, 5.554, 23.891], [9.753, 8.962, 16.075], [8.324, 3.804, 24.319], [2.747, 2.054, 22.503], [10.63, 2.107, 20.2], [7.906, 7.341, 19.116], [9.642, 2.122, 15.394], [7.872, 3.688, 18.802], [6.591, 0.243, 20.63], [3.074, 0.303, 24.317], [9.347, 0.362, 20.532], [5.92, 5.221, 15.119], [1.392, 0.27, 20.676], [7.996, 2.055, 22.504], [4.218, 5.553, 23.892], [4.219, 9.052, 23.89], [6.884, 3.805, 22.792], [8.314, 4.424, 14.207], [10.602, 5.643, 20.214], [10.47, 9.135, 20.226], [2.746, 9.054, 22.502], [4.079, 0.302, 20.443], [6.579, 7.328, 20.649], [3.694, 8.978, 18.667], [1.312, 3.843, 20.694], [8.364, 4.306, 16.829], [6.762, 2.033, 18.738], [9.386, 1.829, 18.493], [4.25, 1.413, 18.174], [5.26, 1.964, 20.143], [1.633, 0.304, 22.791], [9.47, 2.054, 23.892], [10.765, 3.809, 24.261], [10.719, 2.061, 22.307], [9.392, 3.962, 20.015], [8.325, 7.304, 24.316], [1.634, 7.304, 22.789], [9.469, 9.054, 23.891], [3.074, 7.302, 24.315], [10.718, 9.063, 22.305], [10.718, 5.563, 22.305], [5.164, 9.019, 20.172], [6.902, 5.493, 18.826], [9.316, 7.289, 20.608], [2.799, 7.164, 18.889], [2.746, 5.552, 22.502], [2.641, 0.231, 18.915], [6.884, 7.304, 22.791], [4.115, 3.638, 20.04], [6.883, 0.303, 22.79], [6.616, 3.741, 20.622], [7.997, 5.553, 22.505], [10.765, 7.309, 24.262], [1.545, 5.522, 18.827], [4.219, 2.053, 23.893], [5.469, 2.06, 22.308], [5.514, 3.808, 24.264], [5.515, 0.305, 24.263], [5.468, 5.562, 22.307], [7.685, 7.404, 14.474], [6.584, 9.016, 18.6], [9.104, 2.434, 13.264], [0.767, 3.774, 17.085], [2.293, 0.784, 16.712], [6.816, 1.696, 12.67], [5.241, 4.604, 13.04], [4.138, 7.22, 20.452], [7.781, 7.21, 16.94], [7.61, 5.641, 15.438], [10.019, 5.99, 15.574], [5.618, 0.198, 14.132], [0.931, 9.675, 18.457], [1.647, 2.078, 18.899], [7.977, 0.223, 16.982], [5.743, 9.246, 15.767], [6.422, 8.912, 12.725], [4.566, 1.492, 15.363], [10.472, 0.529, 16.86], [7.448, 9.074, 16.341], [4.039, 5.63, 18.5], [10.394, 7.344, 16.838], [9.726, 6.393, 18.367], [10.128, 3.95, 15.791]]}, "notes_on_the_results": {"known_limit": "Where our DFT code holds a lanthanide's 4f shell in the core, it uses pslibrary's PAW files with an added f projector. That projector was set by agreement with VASP, so a repeat in VASP isn't wholly independent. "}, "run_times": ["melt and quench of 2 cells with the learned potential PET-MAD, 64 runs (168 atoms): 1,987 to 5,715 s each on 4 vCPUs (AMD EPYC, Intel Xeon).", "r²SCAN relaxation in our DFT code, 127 runs (168 atoms): 121 to 622 s each on 16 vCPUs (AMD EPYC, Intel Xeon).", "HSE06 single point in our DFT code, 4 runs (168 atoms): 424 to 1,151 s each on 16 vCPUs (AMD EPYC, Intel Xeon)."]}